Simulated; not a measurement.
{"formula": "Sr2SnS3F2", "space_group": "Pnma", "property": "Mössbauer parameters", "of": {"nucleus": "119Sn"}, "method": {"name": "r²SCAN", "program": "dft", "known_error": "In our tests its isomer shifts missed 27 measured ones by 0.12 mm/s on average, and its splittings were typically a quarter off, and too large for tin(II)."}, "notes": ["The parameters are for atoms at rest. Velocities are for the γ ray of 23.87 keV. The splitting has the sign of eQVzz, for the excited level's tabulated quadrupole moment Q of −132 mb (Stone, IAEA, INDC(NDS)-0833, 2021).", "The isomer shift is against CaSnO₃ or SnO₂, from the density at the nucleus by a straight line that is fitted to the measured shifts of 27 sites. How well it ranks similar crystals hasn't been tested.", "Spin–orbit coupling is left out, which can move the gradients at and beside Sn. In our tests it moved some heavy elements' by next to nothing, and Bi's in Bi₂Se₃ by over half.", "The remaining notes are on the crystal's structure and ground state.", "The gap in r²SCAN is typically 20 to 30% too narrow, by our tests."], "values": {"sites": {"Sn": {"isomer_shift_mm_per_s": 1.36, "quadrupole_splitting_mm_per_s": 1.51, "Vzz_1e21_V_per_m2": -17.9, "asymmetry": 0.3, "Vzz_axis": "along b"}}}, "structure": {"cell": {"a": 5.967, "b": 18.898, "c": 5.975}, "sites": [["Sr", "8d", 0.2469, 0.073, -0.0024], ["Sn", "4c", 0.343, 0.25, 0.5727], ["S", "4c", 0.2511, 0.25, -0.0238], ["S", "8d", 0.2571, 0.6326, -0.0137], ["F", "8d", 0.0008, 0.4997, 0.2525]], "relaxed_in": "r²SCAN", "starting_structure": "a measured one from the Crystallography Open Database"}, "ground_state": {"method": "r²SCAN", "program": "dft", "energy_above_hull_meV_per_atom": 0, "magnetic_order": "none"}, "notes_on_the_results": {"notes": ["By Löwdin's projections, Sn's valence shell holds 1.15 s and 1.96 p electrons, of which the p orbital along the axis of Vzz holds 0.70 electrons, and the two across it 0.63 each on average. These counts move charge from anions to cations, so they compare only between sites with like neighbours, and to about 0.03 electron. In our tests an imbalance of under 0.2 electron followed the gradient poorly. In a few test crystals an s electron was worth about +3.6 mm/s of shift, and a p electron −0.4."]}, "run_times": {"this_property": ["r²SCAN single point with electric field gradients (32 atoms, 80 k-points): 11 s on 16 vCPUs (AMD EPYC).", "r²SCAN single point (32 atoms, 80 k-points): 15 s on 16 vCPUs (AMD EPYC).", "Together these used 6.9 vCPU-minutes."]}}